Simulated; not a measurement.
{"formula": "La2OS2", "space_group": "P2_1/c", "property": "phonon spectrum", "method": {"name": "harmonic phonons by finite displacements in r²SCAN", "program": "The DFT code for the forces and phonopy 4.13 for the interpolation, with our own scripts for the force constants and sums", "known_error": "In our tests of r²SCAN on insulators without moments, the highest optical frequency at Γ, without any longitudinal shift, was typically 1.3% from the measured one (91 crystals) and the entropy at 298 K 1.2% (62), with nine in ten within about 6 and 4%, but one soft polar mode was 30% too low."}, "notes": ["The force constants are from frozen waves at 8 distinct wavevectors, on a superlattice that is at least 14 Å across.", "The LO–TO splitting is from Born charges and ε∞ found by perturbation theory with r²SCAN.", "The sums over the modes are given whether or not the crystal survives to each temperature, and leave out anharmonicity and thermal expansion.", "An instability between the calculated wavevectors could be missed, as could a weak one to a uniform strain.", "The Debye temperature is that of a Debye spectrum with the same mean frequency, and can lie far from the usual one, which rests on the sound waves.", "The dispersion's lines are in the reciprocal axes of the conventional cell, and run from Γ up to the wave that doubles the primitive cell. A point with * is interpolated, which is least sure for the lowest branches, and can make a real mode imaginary. At ζ = 0 the longitudinal modes have their shift for that direction.", "Wavevectors q are in the reciprocal axes of the conventional cell.", "The remaining notes are on the crystal's structure and ground state.", "The gap in r²SCAN is typically 20 to 30% too narrow, by our tests."], "caution": "The crystal's structure or ground state is in some doubt; see the notes after the results.", "structure": {"cell": {"a": 8.712, "b": 7.338, "c": 7.202, "beta": 98.09}, "sites": [["La", "4e", 0.083, 0.1306, 0.3098], ["La", "4e", 0.3606, 0.5558, 0.2474], ["O", "4e", 0.117, 0.0876, 0.65], ["S", "4e", 0.1717, 0.6522, 0.554], ["S", "4e", 0.421, 0.2269, 0.4731]], "relaxed_in": "r²SCAN", "starting_structure": "a calculated one from the Materials Project"}, "values": {"has_imaginary_modes": false, "highest_frequency_cm-1": 446, "optical_frequencies_at_gamma_cm-1": [63, 73, 81, 85, 86, 98, 99, 100, 103, 112, 112, 116, 124, 125, 132, 145, 145, 152, 156, 160, 163, 168, 168, 169, 171, 174, 183, 185, 189, 190, 197, 201, 202, 204, 208, 209, 214, 224, 232, 235, 237, 238, 242, 256, 261, 296, 307, 309, 313, 322, 352, 358, 369, 398, 403, 413, 440], "frequencies_at_zone_boundary_cm-1": {"q = (1/2, 0, 0)": [45, 48, 48, 60, 66, 73, 90, 94, 97, 98, 104, 104, 104, 107, 108, 113, 130, 136, 138, 146, 158, 160, 162, 162, 163, 166, 170, 170, 176, 178, 185, 185, 198, 198, 205, 209, 209, 209, 222, 227, 228, 232, 234, 234, 246, 259, 261, 276, 296, 305, 308, 310, 323, 351, 358, 399, 406, 407, 437, 439], "q = (0, 0, 1/2)": [48, 48, 55, 55, 82, 82, 93, 93, 96, 96, 97, 97, 110, 110, 119, 119, 124, 124, 142, 142, 152, 152, 165, 165, 171, 171, 178, 178, 183, 183, 187, 187, 200, 200, 205, 205, 206, 206, 220, 220, 226, 226, 231, 231, 253, 253, 258, 258, 304, 304, 317, 317, 349, 349, 373, 373, 410, 410, 428, 428], "q = (0, 1/2, 0)": [58, 58, 58, 58, 85, 85, 85, 85, 92, 92, 105, 105, 107, 107, 115, 115, 126, 126, 146, 146, 150, 150, 154, 154, 166, 166, 169, 169, 186, 186, 192, 192, 194, 194, 202, 202, 210, 210, 226, 226, 228, 228, 238, 238, 249, 249, 269, 269, 302, 302, 309, 309, 349, 349, 379, 379, 405, 405, 438, 438], "q = (1/2, 0, 1/2)": [58, 58, 64, 64, 80, 80, 83, 83, 95, 95, 102, 102, 116, 116, 120, 120, 132, 132, 137, 137, 145, 145, 159, 159, 170, 170, 172, 172, 187, 187, 192, 192, 197, 197, 207, 207, 214, 214, 218, 218, 227, 227, 231, 231, 247, 247, 262, 262, 303, 303, 316, 316, 337, 337, 380, 380, 410, 410, 430, 430], "q = (1/2, 1/2, 0)": [59, 59, 65, 65, 72, 72, 86, 86, 96, 96, 105, 105, 110, 110, 125, 125, 134, 134, 136, 136, 144, 144, 159, 159, 163, 163, 172, 172, 182, 182, 186, 186, 194, 194, 195, 195, 215, 215, 224, 224, 230, 230, 237, 237, 255, 255, 270, 270, 303, 303, 308, 308, 345, 345, 376, 376, 405, 405, 438, 438], "q = (1/2, 1/2, 1/2)": [65, 65, 73, 73, 74, 74, 88, 88, 95, 95, 97, 97, 110, 110, 114, 114, 136, 136, 138, 138, 156, 156, 158, 158, 166, 166, 177, 177, 183, 183, 190, 190, 193, 193, 204, 204, 214, 214, 218, 218, 225, 225, 238, 238, 252, 252, 261, 261, 300, 300, 308, 308, 350, 350, 363, 363, 425, 425, 428, 428], "q = (0, 1/2, 1/2)": [65, 65, 72, 72, 75, 75, 90, 90, 94, 94, 95, 95, 104, 104, 109, 109, 134, 134, 138, 138, 157, 157, 158, 158, 172, 172, 178, 178, 189, 189, 189, 189, 195, 195, 198, 198, 215, 215, 221, 221, 228, 228, 234, 234, 250, 250, 261, 261, 300, 300, 310, 310, 351, 351, 367, 367, 423, 423, 428, 428]}, "dispersion_cm-1": {"(ζ, 0, 0)": {"ζ = 0": [0, 0, 0, 63, 73, 81, 85, 86, 98, 99, 100, 103, 112, 112, 116, 124, 125, 132, 145, 146, 152, 159, 160, 163, 168, 168, 169, 171, 183, 185, 185, 190, 197, 197, 202, 204, 207, 209, 214, 224, 231, 231, 235, 237, 242, 256, 261, 276, 297, 307, 309, 313, 322, 352, 358, 398, 403, 412, 438, 440], "ζ = 1/4*": [23, 28, 45, 64, 68, 72, 89, 91, 95, 100, 102, 106, 107, 108, 115, 116, 135, 137, 138, 149, 149, 159, 162, 162, 165, 167, 170, 172, 179, 181, 185, 189, 197, 200, 203, 207, 207, 209, 218, 227, 229, 231, 235, 236, 244, 258, 261, 276, 296, 307, 307, 311, 323, 352, 358, 399, 404, 410, 438, 439], "ζ = 1/2": [45, 48, 48, 60, 66, 73, 90, 94, 97, 98, 104, 104, 104, 107, 108, 113, 130, 136, 138, 146, 158, 160, 162, 162, 163, 166, 170, 170, 176, 178, 185, 185, 198, 198, 205, 209, 209, 209, 222, 227, 228, 232, 234, 234, 246, 259, 261, 276, 296, 305, 308, 310, 323, 351, 358, 399, 406, 407, 437, 439]}, "(0, ζ, 0)": {"ζ = 0": [0, 0, 0, 63, 73, 81, 85, 86, 98, 99, 100, 106, 112, 112, 116, 124, 125, 132, 145, 145, 155, 156, 160, 163, 168, 169, 169, 171, 174, 185, 189, 190, 192, 201, 202, 204, 208, 209, 214, 222, 231, 235, 237, 238, 242, 243, 261, 276, 296, 307, 313, 322, 335, 358, 369, 385, 403, 413, 429, 440], "ζ = 1/4*": [30, 32, 53, 72, 79, 81, 85, 87, 90, 94, 97, 98, 107, 112, 119, 122, 131, 137, 141, 142, 151, 156, 157, 164, 165, 168, 168, 171, 175, 187, 190, 192, 194, 197, 200, 205, 206, 213, 218, 225, 231, 234, 237, 238, 239, 250, 265, 274, 297, 307, 311, 314, 340, 357, 370, 390, 395, 412, 434, 439], "ζ = 1/2": [58, 58, 58, 58, 85, 85, 85, 85, 92, 92, 105, 105, 107, 107, 115, 115, 126, 126, 146, 146, 150, 150, 154, 154, 166, 166, 169, 169, 186, 186, 192, 192, 194, 194, 202, 202, 210, 210, 226, 226, 228, 228, 238, 238, 249, 249, 269, 269, 302, 302, 309, 309, 349, 349, 379, 379, 405, 405, 438, 438]}, "(0, 0, ζ)": {"ζ = 0": [0, 0, 0, 63, 73, 82, 85, 86, 98, 99, 100, 103, 112, 112, 116, 125, 126, 132, 145, 150, 152, 160, 163, 163, 168, 168, 170, 171, 174, 183, 185, 190, 196, 197, 202, 203, 204, 209, 214, 224, 231, 235, 235, 237, 242, 256, 257, 261, 307, 309, 313, 322, 352, 358, 359, 387, 398, 403, 421, 440], "ζ = 1/4*": [27, 31, 57, 63, 67, 85, 85, 89, 94, 96, 100, 106, 108, 111, 112, 121, 128, 132, 148, 149, 150, 154, 163, 166, 167, 172, 173, 176, 177, 183, 184, 193, 195, 199, 202, 203, 204, 211, 211, 223, 230, 232, 234, 234, 245, 256, 257, 260, 306, 307, 315, 319, 348, 356, 365, 380, 403, 410, 421, 437], "ζ = 1/2": [48, 48, 55, 55, 82, 82, 93, 93, 96, 96, 97, 97, 110, 110, 119, 119, 124, 124, 142, 142, 152, 152, 165, 165, 171, 171, 178, 178, 183, 183, 187, 187, 200, 200, 205, 205, 206, 206, 220, 220, 226, 226, 231, 231, 253, 253, 258, 258, 304, 304, 317, 317, 349, 349, 373, 373, 410, 410, 428, 428]}}, "density_of_states": {"bin_width_cm-1": 25, "percent_of_modes": [0, 2, 6, 11, 9, 7, 11, 12, 9, 8, 5, 1, 6, 2, 3, 1, 4, 3]}, "mean_frequency_cm-1": 199, "mean_frequency_by_element_cm-1": {"La": 122, "O": 339, "S": 207}, "debye_temperature_of_the_mean_frequency_K": 383, "widest_gap_cm-1": 18, "branch_groups": [{"branches": 48, "range_cm-1": [0, 278], "kinetic_energy_percent": {"La": 49, "S": 47}}, {"branches": 12, "range_cm-1": [296, 446], "kinetic_energy_percent": {"O": 84, "S": 13}}], "zero_point_energy_meV_per_atom": 37.1, "vibrational_free_energy_meV_per_atom": {"50 K": 37, "100 K": 33, "200 K": 17, "298 K": -10, "600 K": -134, "1000 K": -357}, "vibrational_entropy_J_per_K_mol_atoms": {"50 K": 2.8, "100 K": 9.6, "200 K": 21.8, "298 K": 30.5, "600 K": 47.1, "1000 K": 59.6}, "isochoric_heat_capacity_J_per_K_mol_atoms": {"50 K": 6.0, "100 K": 13.9, "200 K": 20.6, "298 K": 22.8, "600 K": 24.4, "1000 K": 24.7}, "isochoric_specific_heat_at_298_K_J_per_g_K": 0.318, "mean_on_site_force_constant_N_per_m": {"La": 146, "O": 114, "S": 87}, "rms_displacement_along_one_axis_at_298_K_Å": {"La": 0.08, "O": 0.089, "S": 0.094}, "rms_displacement_along_one_axis_at_0_K_Å": {"La": 0.035, "O": 0.059, "S": 0.053}, "rms_displacement_by_axis_at_298_K_Å": {"La": {"a": 0.081, "b": 0.081, "c": 0.08}, "O": {"a": 0.089, "b": 0.088, "c": 0.092}, "S": {"a": 0.094, "b": 0.095, "c": 0.092}}}, "ground_state": {"method": "r²SCAN", "program": "dft", "energy_above_hull_meV_per_atom": 0, "magnetic_order": "none"}, "notes_on_the_results": {"notes": ["The optical frequencies at Γ are without the shift of the longitudinal modes, which takes none above the highest.", "The zone's boundary is listed only where a wave doubles the cell. The softest mode there has 83% of its kinetic energy on La and 12% on S, and moves the atoms mostly along c. La moves furthest.", "The remaining notes are on the crystal's structure and ground state.", "Learned potentials relaxed some other structures of this formula and put them higher, and DFT didn't calculate them, so one may still be lower."]}, "run_times": {"this_property": ["r²SCAN single point (20 atoms, 48 k-points): 33 s on 4 vCPUs (AMD EPYC).", "r²SCAN single point, 138 runs: from 10 s (20 atoms, 48 k-points) to 55 s (40 atoms, 24 k-points) on 16 vCPUs (AMD EPYC), summing to 71 min.", "r²SCAN DFPT permittivity and Born charges with their ground state (20 atoms, 36 k-points, further k-points of its own for the field's response): 45 s on 16 vCPUs (AMD EPYC).", "phonopy, phonon spectrum and thermal properties from given force constants (20 atoms): 11 s on 4 vCPUs (Intel Xeon).", "phonopy, phonon density of states from given force constants (20 atoms): 4 s on 4 vCPUs (Intel Xeon).", "phonopy, phonon dispersion from given force constants (20 atoms): 2 s on 4 vCPUs (Intel Xeon).", "Together these used 19 vCPU-hours."]}}